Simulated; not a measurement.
{"formula": "Rb3Np2ZrS6", "space_group": "C2/m", "property": "electric field gradients and quadrupole couplings", "method": {"name": "r²SCAN+rVV10", "program": "dft", "known_error": "In our tests on 74 crystals, none a known magnet or with a U, 83 quadrupole couplings lay typically 10% from the measured ones, but small ones can be far off, and in four salts with nearly degenerate d orbitals Fe's Mössbauer splittings were mostly 1.6 to 3 times too large."}, "notes": ["The gradients are for atoms at rest. Vzz is the tensor's principal value of largest size. A coupling is the size of eQVzz/h, for the isotope's tabulated quadrupole moment Q (Stone, IAEA, INDC(NDS)-0833, 2021). A site's number counts its element's sites in the structure's order.", "Spin–orbit coupling is left out, which can move the gradients at and beside Np. In our tests it moved some heavy elements' by next to nothing, and Bi's in Bi₂Se₃ by over half.", "The gradients are those of the magnetic state, whose order, uneven filling of the orbitals or slight distortion can give a site a gradient or an asymmetry that the structure's symmetry forbids. Where it makes a site's atoms differ, the largest is given. An NQR line leaves out the hyperfine field of that order, which would split it.", "The remaining notes are on the crystal's structure and ground state.", "A partly filled 5f shell has several states in r²SCAN, and a calculation can end in one that is up to 0.1 eV per atom above the lowest, with another gap and another ranking of the magnetic orders. In our tests, r²SCAN's volumes for metals with moments on uranium, plutonium or americium ran from 6% too small to 15% too large.", "The ground state's moments on neptunium are the spins alone, without the orbital moments that spin–orbit coupling brings. The real moments on neptunium, and their order, may be quite different, and in many such metals they vanish.", "DFT can miss strong correlation in the 5f bands of neptunium, so the real states at the Fermi level may be quite different.", "r²SCAN+rVV10 can give a metal moments that are too large, or that the real one lacks, and can choose the wrong order."], "caution": "Some of these results are doubtful; see the notes after them.", "structure": {"cell": {"a": 7.003, "b": 12.046, "c": 7.971, "beta": 106.67}, "sites": [["Rb", "2a", 0, 0, 0], ["Rb", "4g", 0, 0.3305, 0], ["Np", "4h", 0, 0.1694, 0.5], ["Zr", "2d", 0, 0.5, 0.5], ["S", "4i", 0.2522, 0, 0.6943], ["S", "8j", 0.2251, 0.3421, 0.696]], "relaxed_in": "r²SCAN+rVV10", "starting_structure": "a calculated one from the Alexandria database"}, "values": {"sites": {"Rb1": {"Vzz_1e21_V_per_m2": -7.42, "asymmetry": 0.15, "Vzz_axis": "at 39° to its shortest bond (to S)", "isotope": "87Rb", "quadrupole_coupling_size_MHz": 24.0, "highest_NQR_line_MHz": 12.0}, "Rb2": {"Vzz_1e21_V_per_m2": -6.9, "asymmetry": 0.0, "Vzz_axis": "at 40° to its shortest bond (to S)", "isotope": "87Rb", "quadrupole_coupling_size_MHz": 22.3, "highest_NQR_line_MHz": 11.1}, "Np": {"Vzz_1e21_V_per_m2": null}, "Zr": {"Vzz_1e21_V_per_m2": 1.67, "asymmetry": 0.52, "isotope": "91Zr", "quadrupole_coupling_size_MHz": 7.09, "highest_NQR_line_MHz": 2.03}, "S1": {"Vzz_1e21_V_per_m2": 1.59, "asymmetry": 0.17, "isotope": "33S", "quadrupole_coupling_size_MHz": 2.67, "highest_NQR_line_MHz": 1.34}, "S2": {"Vzz_1e21_V_per_m2": 2.27, "asymmetry": 0.29, "isotope": "33S", "quadrupole_coupling_size_MHz": 3.82, "highest_NQR_line_MHz": 1.93}}}, "ground_state": {"method": "r²SCAN+rVV10", "program": "dft", "energy_above_hull_meV_per_atom": 31, "magnetic_order": "antiferromagnetic", "kind_of_order_is_decided_in_this_method": false}, "notes_on_the_results": {"notes": ["In 10²¹ V/m², Vzz comes out as +11.8 (asymmetry 0.63) at Np. That isn't given as a value, since the f shell may be partly filled, and this calculation can't be relied on for which of its orbitals are filled.", "At Zr, S1 and S2, a coarser mesh of k-points may change the gradient by up to a quarter, or by 0.04 × 10²¹ V/m² where it is small.", "The remaining notes are on the crystal's structure and ground state.", "The magnetic order is undecided, since the lowest states are too close to rank with confidence."]}, "run_times": {"this_property": ["r²SCAN+rVV10 single point with electric field gradients, 2 runs (24 atoms, spin-polarised): 2.1 min (147 k-points) and 7.8 min (324 k-points) on 16 vCPUs (Intel Xeon)."]}}